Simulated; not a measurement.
{"formula": "AuAlSe2", "space_group": "Ibam", "property": "point defect", "of": {"defect": "interstitial Au"}, "method": {"name": "r²SCAN+rVV10 supercell at one k-point, searched from several starting structures in PBEsol, corrected for its size, and set against HSE06's band edges", "program": "VASP 6.6.1, with our DFT code for the band edges and the permittivity, and pydefect 0.10.1 for the correction"}, "notes": ["Charges from +3 to −3 were calculated, in a supercell of 48 atoms whose images lie 11.3 Å apart. There, at one mean-value k-point, away from Γ, VASP relaxed 14 defect structures with PBEsol, and then, with r²SCAN+rVV10, the best at each charge that the defect held. A relaxation stops, often at its first step in the second functional, once it is predicted to gain under 4 meV more in the first or 8 meV in the second, and that gain is counted. One that runs out of steps may have up to 50 meV left. The size correction (after Kumagai and Oba) uses a static permittivity of 5.9 to 9.5 by axis.", "Each charge's spin was chosen at a k-point that splits degenerate levels, and in PBEsol unless another came close there, so a higher one may be the true one. Only its likeliest places were calculated, so a lower one may have been missed. Only the nearest neighbours are listed, so longer bonds may be left out.", "The remaining notes are on the crystal's structure and ground state.", "The gap in r²SCAN+rVV10 is typically 20 to 30% too narrow, by our tests.", "With spin–orbit coupling a gap in r²SCAN+rVV10 is usually too narrow, so it needn't be nearer the real one than the gap without."], "caution": "Some of these results are doubtful; see the notes after them.", "values": {"stable_charges": null, "transition_levels": null, "formation_energy_with_fermi_level_at_valence_band_top_eV": null, "formation_energy_with_fermi_level_in_mid_gap_eV": null}, "structure": {"cell": {"a": 6.598, "b": 9.407, "c": 6.189}, "sites": [["Au", "4c", 0, 0, 0], ["Al", "4b", 0.5, 0, 0.25], ["Se", "8j", 0.1911, 0.3551, 0]], "relaxed_in": "r²SCAN+rVV10", "starting_structure": "a guess, made by putting other elements into another crystal's structure, and relaxing or resizing it with learned potentials"}, "ground_state": {"method": "r²SCAN+rVV10", "program": "our DFT code", "energy_above_hull_meV_per_atom": 1, "magnetic_order": "none"}, "notes_on_the_results": {"notes": ["The band edges are HSE06's, by our DFT code, 2.0 eV apart. Aligned by the mean electrostatic potential, HSE06's valence-band top lies 0.30 eV below r²SCAN+rVV10's, and its conduction-band bottom 0.14 eV above r²SCAN+rVV10's, whose gap is 1.60 eV with the supercell's settings. These values leave out spin–orbit coupling, which narrows the ground state's gap by 0.13 eV. Unless it is said below, a deep level stays put while those edges move, so its depth changes by that edge's shift.", "The defect's levels aren't settled, since at a charge of −3 the whole cell rearranged. Started from the same rearrangement, the perfect supercell gains nothing that matters in PBEsol, so the rearrangement is the defect's own, and reaches too far for this cell.", "The study goes on without counting those runs of the defect, so none of the numbers below is settled. As the Fermi level rises through the gap, the defect's charge goes from +1 to 0, then −1, then −3. (+1/0) lies 1.12 eV above the valence-band top and 0.92 eV below the conduction-band bottom. (0/−1) lies 1.43 eV above the valence-band top and 0.60 eV below the conduction-band bottom. (−1/−3) lies 2.02 eV above the valence-band top and 0.01 eV below the conduction-band bottom. It takes more than one electron at once (negative U), and there the charge −2 lies 0.20 eV higher. A missing state could only deepen the donor level.", "At a charge of +1, it has 1 Al at 2.55 Å, 4 Se at 2.56 to 2.84 Å and 2 Au at 2.80 Å. At a charge of 0, with one unpaired electron, it has 1 Al at 2.52 Å, 4 Se at 2.62 to 2.96 Å and 2 Au at 2.78 Å. At a charge of −1, it has 1 Al at 2.41 Å, 2 Au at 2.75 to 2.79 Å and 3 Se at 2.86 to 2.93 Å. At a charge of −3, it has 1 Al at 2.57 Å, 2 Se at 2.57 to 2.81 Å and 2 Au at 2.60 to 2.68 Å, and 2 Au atoms have moved 1.0 Å away from it.", "Formation energy, not settled: 2.46 eV with the Fermi level in mid-gap (1.44 eV at the valence-band top and 1.93 eV at the conduction-band bottom), under the conditions of growth that favour the defect most, with a chemical potential, counted from the element at 0 K, of 0.00 eV for Au, in equilibrium with elemental Au.", "At a charge of 0 the defect can capture a hole from the valence-band top, which frees 1.12 eV. Its luminescence isn't settled, since its levels aren't, so these numbers are only for information. The atoms then move, by 5.9 amu^½ Å in mass-weighted distance, and give 0.22 eV to phonons, so the emission peaks at 0.90 eV. By the forces that set off that motion, the phonons' mean energy is 22 meV, and so the Huang–Rhys factor is 10. That makes the band 0.17 eV wide at half its height in the cold, and 0.26 eV at 300 K. The two states' parabolas cross 0.90 eV up, which is the classical barrier to capture without light. Any error in HSE06's gap passes into these energies.", "At a charge of −2 and −3 at least one starting structure didn't settle, or rearranged the whole cell, and is left out. Where Au has a partly filled d or f shell, its levels are less sure, since r²SCAN misplaces such a shell. That near the conduction-band bottom, and at so high a charge, (−1/−3) may not lie in the gap at all, given the error of the correction for the cell's size.", "These further numbers aren't settled. Another state at a charge of −3 isn't counted, since the whole cell rearranged. If it is counted, then by r²SCAN+rVV10's own states, at +1, 0, −1, −2 and −3, (−1/−3) lies 0.18 eV below the conduction-band bottom.", "The remaining notes are on the crystal's structure and ground state.", "Only estimates put some other structures of this formula higher, so one may still be lower. They rest partly on a stored DFT result in our DFT code's r²SCAN+D4, shifted by a fit to the scale of our DFT code's r²SCAN+rVV10, and partly on a structure that a learned potential relaxed, and DFT didn't."], "on_the_method": {"known_error": "This sort of defect wasn't checked systematically, but donors' levels deeper than 0.1 eV were 0.4 eV from measured ones on average, and anion vacancies' 0.6 eV; formation energies were 0.5 eV off for Schottky and Frenkel pairs, nearly all in halides, and a like calculation of neutral oxygen vacancies was 0.8 eV off."}}, "run_times": {"this_property": ["Our DFT code, r²SCAN single point, 2 runs (8 atoms): 5 s (48 k-points) and 9 s (192 k-points) on 4 vCPUs (AMD EPYC).", "Our DFT code, r²SCAN single point with band energies, 5 runs (8 atoms, 48 k-points): from 5 s (bands at 7 k-points) to 16 s (bands at 76 k-points) on 4 vCPUs (AMD EPYC), summing to 38 s.", "Our DFT code, HSE06 single point with band energies (8 atoms, 48 k-points, bands at 2 k-points): 20 s on 16 vCPUs (AMD EPYC).", "Our DFT code, r²SCAN single point with band energies (8 atoms, 5×5×5 k-mesh, bands at 4 k-points): 9 s on 4 vCPUs (Intel Xeon).", "Our DFT code, r²SCAN DFPT Γ-point phonons, permittivity and Born charges with their ground state (8 atoms, 72 k-points, further k-points of its own for the field's response): 40 s on 16 vCPUs (Intel Xeon).", "pydefect, finite-size charge corrections, 19 runs: 1 to 4 s each on 4 vCPUs, summing to 48 s.", "Its runs, timed or not, include those on the perfect crystal, and any on an element, but not those behind its hull of competing phases."]}}